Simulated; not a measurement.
{"film": "amorphous In–Ga oxide (In:Ga = 2:1)", "defect": "one added H", "series": "Added H atoms in amorphous In–Ga oxide (In:Ga = 2:1), from site to site", "method": "Plane-wave PAW DFT in our DFT code, at the one k-point (¼, ¼, ¼) and at the film's own fixed lattice. r²SCAN found the structures, with the middle of a smooth cutoff at 330 eV in the searches and then at 540 eV. HSE06, DD-PBE0 and HISS are single points at those structures, at 510 eV. DD-PBE0 has 1/ε∞ = 0.259 of exact exchange, by the film's calculated ε∞, and HISS is a double range-separated hybrid. An even number of electrons was relaxed without spin, and then tested for a lower magnetic state in r²SCAN, but in the hybrids only at saddles with a narrow gap. \"HSE06, relaxed\" is no single point, but has each structure converged again in HSE06. At each charge DFT relaxed starting structures about the site, and for a full shell that stayed there a learned potential proposed more. The lowest form at the site was taken, which needn't be the lowest in the cell. Where hops were searched, it then settled, step by step, into any lower minimum that it reaches with its electrons kept, either over less than 0.2 eV or, if that minimum is no hop away, by a way no higher than its lowest hop. Values are for the settled form unless they say otherwise. H was searched throughout one sphere, of radius 3.5 Å about an O, so its forms lie at different places. At +1 it's a hydroxyl. At −1 it was searched as H⁻ on metal, and separately as a hydroxyl beside two electrons that metals trap within 4.2 Å of the H, and a level takes the lower of those in each method unless it says otherwise. That second search mostly began by drawing two metals together as the O between them made way. It had no learned potential, hops or settling, so how fast its form arises is unknown, and charge 0 wasn't started from it. A hop moves an O or H by over 1.5 Å to another site, or changes what an H is bonded to. It keeps any trapped electrons at every minimum and saddle on its way, and in r²SCAN has a barrier back of at least 0.15 eV. Its barrier is r²SCAN's highest saddle over the start, with no zero-point energy or correction for images. Where it has several, those within 0.1 eV of that one were tested too, and some lower ones, as where its prefactor is large. Its rate adds the waiting time over any of them that lengthens the wait by a quarter or more in some method. An untested one may still be the slowest. A rate is along that one way, and counts no time in any minimum but the start. A hop's end may fall further. A single hop may be undone, so these aren't the activation energies of diffusion. Climbing-image nudged elastic bands (NEBs) ran towards the likeliest neighbouring minima. A saddle was sought at each hump, and any that converged was relaxed down both sides, until saddles, or NEBs with no hump, joined the two ends, or a few rounds had run. The lowest hops found are given, with each sort of end in turn. Rates are from harmonic transition-state theory with quantum modes and no thermal expansion, times Skodje and Truhlar's tunnelling factor for a parabolic barrier. A prefactor is one saddle's rate divided by exp(−barrier/kT), so it includes the zero-point energy, which the barrier leaves out. Every method's rate has r²SCAN's prefactor, in which any other mode within 15 cm⁻¹ of zero counts as 15. The modes are the whole cell's, at the lower cutoff. Structures and charges are r²SCAN's. In, Ga and Zn count as bonded to O within 2.65, 2.35 and 2.5 Å, and to H within 2.45, 2.2 and 2.25. A bond to O is broken or made if it passes that by 0.15 Å on both sides. Coordinates are in Å from the O, the vacant site, the H or the middle of two H.", "film's_making": "The film is modelled by 8 cubic, periodic and stoichiometric cells of 180 atoms, with no surface and no hydrogen of their own. A learned potential cooled each from a melt, at 10 K/ps from 1,900 to 700 K, at no pressure. r²SCAN relaxed the cells to zero pressure, though a cube keeps a shear stress of about 1 GPa, and aged them: it put a vacancy (neutral, and +2) or a proton at each O, or a hydride beside each metal atom, relaxed, undid that and relaxed again, and kept any form that was over 0.04 eV lower with no O–O or metal–metal bond. A wider search can still find lower ones. A sputtered or ALD film isn't made so, and its structure may differ.", "known_errors": "At 34 sites r²SCAN's search was repeated with twice the effort and another seed. Of their 50 lowest barriers, 37 stayed within 0.05 eV. The rest moved by a median of 24%, and three several-fold, mostly as the defect began in another form. At the full cutoff and with opposite finite differences, 12 hops' r²SCAN prefactors moved by 0.08 of a decade (root mean square; 20%), but the harmonic approximation itself wasn't tested. Converged again in cells eight times as large, in r²SCAN at the lower cutoff, 61 barriers moved by 0.10 eV (root mean square; 12% of their mean), and most where the defect rearranges the film widely. Nine more had saddles whose filled level lay over r²SCAN's conduction edge or within 0.3 eV of it, and at least four of those ionised. Even with their electrons kept at the defect, the nine fell by 25% on average (17% in HSE06 at those structures), and two by over 75%. At the same structures, 31 r²SCAN barriers differed in VASP by 0.05 eV (root mean square; 6%). Against the RPA at the same structures, 36 barriers of defects with H were on average 12% lower in r²SCAN, and 7 to 8% in HSE06 and DD-PBE0, while HISS's scattered by 12%. For 24 of bare vacancies, the root mean square difference was 5% in HSE06 and DD-PBE0, 10% in r²SCAN and 14% in HISS. ", "lab_check": "We found no measurement of single hops in a film, or of H⁻'s, so only H⁺'s long-range diffusion was tested. For H⁺ in crystalline In₂O₃, HSE06's diffusivity at 450 °C was 6 times the measured one, within our bar of 30 times, but its activation energy was 44% (0.21 eV) too high, which misses our bar of 25%. In amorphous InGaZnO₄, HSE06's diffusivity (a geometric mean of eight cells) was off from four measured ones by a factor of 12 (from the logarithms' root mean square), within the bar of 30, being about 12 times too low at 100 °C and 19 times too high at 400. Its activation energy was 54% (0.44 eV) over the slope through those four, which misses the bar of 25%, and the other methods' were 46 to 68% over. The search was widened after the first comparison, in which HSE06 had a factor of 14 and 61%. The four are from one study, by way of a later paper's figure, of films rich in H whose ratio we took to be 1:1:1, and don't lie on one line: deuterium's slope up to 200 °C is 0.89 eV, and H's from 300 °C is 1.29. In crystalline ZnO, where we set no bar as measured slopes disagree, HSE06's diffusivity at 300 °C was about 85 times two measured ones, which traps may lower. Models of films' anneals and transistors' drift that were built on like calculations have missed their tests against measurements.", "cell": {"atoms": "In48 Ga24 O108", "side_Å": 13.15, "film's_density_g/cm³": 6.44}, "site": "cell 2, site 149, an O that was chosen at random, apart from its cell's others", "charges": [{"charge": "+1", "start": {"hydrogen_is": "a hydroxyl", "hydrogen": [{"nearest_O_Å": 1.013, "next_O_Å": 1.58, "between_those_O_Å": 2.57, "nearest_O's_metals": "In at 2.17 Å (6 O), In at 2.19 Å (6 O), In at 2.24 Å (6 O)", "Bader_charge_e": 0.62}]}, "search": "34 relaxations at neighbouring places, 46 NEBs and 53 saddles", "hops": [{"hop": "the proton moves to another O", "saddles_on_the_way": 1, "H_moves_Å": [1.68], "film's_change": {"furthest_move": "In by 0.49 Å", "bonds_broken": "2 In–O", "bonds_made": "2 In–O"}, "saddle": {"its_unstable_mode_moves_most": "H", "hydrogen": [{"nearest_O_Å": 1.216, "next_O_Å": 1.25, "between_those_O_Å": 2.4, "nearest_O's_metals": "In at 2.14 Å (6 O), In at 2.17 Å (6 O), In at 2.24 Å (6 O)", "Bader_charge_e": 0.6}], "atoms_within_3.5_Å_of_the_moving_H_xyz": "H 0.00 0.00 0.00; O 1.07 -0.58 -0.01; O -1.11 0.30 -0.48; In 0.47 0.01 -2.09; O -0.74 -0.70 2.28; In 0.45 -2.19 1.30; O -0.35 2.03 1.66; In -2.41 0.04 1.20; O 1.78 1.71 -1.37; In 2.99 0.37 -0.05; O -0.37 -3.04 -0.45; In 0.71 0.69 2.98; O 2.33 1.57 1.59; In -2.21 1.86 -1.52; In 1.00 3.08 0.52; O -1.15 -1.35 -2.86; O -0.49 1.61 -2.99", "imaginary_wavenumber_cm⁻¹": 1102}, "end": {"hydrogen_is": "a hydroxyl", "hydrogen": [{"nearest_O_Å": 0.976, "next_O_Å": 2.13, "between_those_O_Å": 2.72, "nearest_O's_metals": "In at 2.16 Å (6 O), In at 2.22 Å (6 O), In at 2.28 Å (6 O)", "Bader_charge_e": 0.59}]}, "end_over_the_start_eV": {"r²SCAN": 0.52, "HSE06": 0.54, "DD-PBE0": 0.54, "HISS": 0.54, "HSE06, relaxed": 0.56}, "barrier_eV": {"r²SCAN": 0.83, "HSE06": 0.9, "DD-PBE0": 0.91, "HISS": 1.01, "HSE06, relaxed": 0.92}, "barrier's_range_across_methods": {"eV": 0.18, "percent_of_their_mean": 19}, "zero-point_change_eV": -0.14, "rates": {"100 °C": {"prefactor_THz": 640.0, "log10_of_the_rate_per_second": {"r²SCAN": 3.6, "HSE06": 2.6, "DD-PBE0": 2.5, "HISS": 1.2, "HSE06, relaxed": 2.3}, "range_in_decades": 2.4, "H's_rate_over_D's": 4.7}, "250 °C": {"prefactor_THz": 160.0, "log10_of_the_rate_per_second": {"r²SCAN": 6.2, "HSE06": 5.5, "DD-PBE0": 5.4, "HISS": 4.5, "HSE06, relaxed": 5.3}, "range_in_decades": 1.7, "H's_rate_over_D's": 2.8}, "400 °C": {"prefactor_THz": 87.0, "log10_of_the_rate_per_second": {"r²SCAN": 7.7, "HSE06": 7.2, "DD-PBE0": 7.1, "HISS": 6.4, "HSE06, relaxed": 7.0}, "range_in_decades": 1.3, "H's_rate_over_D's": 2.2}}}, {"hop": "the proton moves to another O", "saddles_on_the_way": 1, "H_moves_Å": [2.36], "film's_change": {"furthest_move": "In by 0.45 Å", "bonds_broken": "1 In–O", "bonds_made": "2 In–O"}, "saddle": {"its_unstable_mode_moves_most": "H", "hydrogen": [{"nearest_O_Å": 1.162, "next_O_Å": 1.28, "between_those_O_Å": 2.38, "nearest_O's_metals": "Ga at 1.87 Å (5 O), In at 2.20 Å (7 O), In at 2.46 Å (7 O)", "Bader_charge_e": 0.59}], "atoms_within_3.5_Å_of_the_moving_H_xyz": "H 0.00 0.00 0.00; O 0.89 -0.61 0.44; O -1.03 0.74 0.06; Ga -0.07 -0.15 1.99; O 0.91 0.81 -1.94; In -0.07 2.38 -0.72; O -1.63 -1.17 1.65; O -2.04 -1.35 -1.04; In -0.54 -2.60 0.21; In -0.46 -0.85 -2.52; In 2.69 0.33 -0.40; Ga -2.79 0.08 0.30; O 1.85 2.24 0.22; O 0.48 -2.47 -1.59; O 0.11 1.57 2.58; O 0.91 -1.21 3.15", "imaginary_wavenumber_cm⁻¹": 809}, "end": {"hydrogen_is": "a hydroxyl", "hydrogen": [{"nearest_O_Å": 0.964, "next_O_Å": 2.09, "between_those_O_Å": 2.57, "nearest_O's_metals": "Ga at 1.99 Å (6 O), In at 2.13 Å (6 O), Ga at 2.20 Å (5 O)", "Bader_charge_e": 0.56}]}, "end_over_the_start_eV": {"r²SCAN": 0.61, "HSE06": 0.62, "DD-PBE0": 0.62, "HISS": 0.63, "HSE06, relaxed": 0.63}, "barrier_eV": {"r²SCAN": 1.01, "HSE06": 1.05, "DD-PBE0": 1.05, "HISS": 1.11, "HSE06, relaxed": 1.06}, "barrier's_range_across_methods": {"eV": 0.1, "percent_of_their_mean": 9}, "zero-point_change_eV": -0.11, "rates": {"100 °C": {"prefactor_THz": 210.0, "log10_of_the_rate_per_second": {"r²SCAN": 0.7, "HSE06": 0.2, "DD-PBE0": 0.1, "HISS": -0.7, "HSE06, relaxed": 0.0}, "range_in_decades": 1.3, "H's_rate_over_D's": 3.3}, "250 °C": {"prefactor_THz": 82.0, "log10_of_the_rate_per_second": {"r²SCAN": 4.2, "HSE06": 3.8, "DD-PBE0": 3.8, "HISS": 3.2, "HSE06, relaxed": 3.7}, "range_in_decades": 0.9, "H's_rate_over_D's": 2.3}, "400 °C": {"prefactor_THz": 53.0, "log10_of_the_rate_per_second": {"r²SCAN": 6.1, "HSE06": 5.9, "DD-PBE0": 5.8, "HISS": 5.4, "HSE06, relaxed": 5.8}, "range_in_decades": 0.7, "H's_rate_over_D's": 2.0}}}, {"hop": "the proton moves to another O", "saddles_on_the_way": 1, "H_moves_Å": [1.75], "film's_change": {"furthest_move": "O by 0.48 Å"}, "saddle": {"its_unstable_mode_moves_most": "H", "hydrogen": [{"nearest_O_Å": 1.183, "next_O_Å": 1.31, "between_those_O_Å": 2.49, "nearest_O's_metals": "In at 2.16 Å (5 O), In at 2.19 Å (6 O), In at 2.26 Å (6 O)", "Bader_charge_e": 0.6}], "atoms_within_3.5_Å_of_the_moving_H_xyz": "H 0.00 0.00 0.00; O -0.20 0.61 -1.00; O 0.35 -0.49 1.17; In 2.12 0.56 0.59; O -2.03 0.87 1.12; In -1.56 -0.94 -1.76; In -1.04 2.38 0.13; Ga -0.94 0.03 2.44; O -0.59 -2.49 -0.73; O 0.93 2.33 0.94; O 2.53 -0.64 -1.36; In 1.19 0.63 -2.65; In -1.57 -2.62 1.07; O -3.05 -1.29 -0.22; O 0.33 -1.26 -3.08", "imaginary_wavenumber_cm⁻¹": 936}, "end": {"hydrogen_is": "a hydroxyl", "hydrogen": [{"nearest_O_Å": 0.986, "next_O_Å": 2.03, "between_those_O_Å": 2.98, "nearest_O's_metals": "In at 2.17 Å (5 O), In at 2.25 Å (6 O), In at 2.30 Å (6 O)", "Bader_charge_e": 0.59}]}, "end_over_the_start_eV": {"r²SCAN": 0.78, "HSE06": 0.73, "DD-PBE0": 0.73, "HISS": 0.66, "HSE06, relaxed": 0.73}, "barrier_eV": {"r²SCAN": 1.02, "HSE06": 1.03, "DD-PBE0": 1.04, "HISS": 1.05, "HSE06, relaxed": 1.04}, "barrier's_range_across_methods": {"eV": 0.03, "percent_of_their_mean": 3}, "zero-point_change_eV": -0.11, "rates": {"100 °C": {"prefactor_THz": 360.0, "log10_of_the_rate_per_second": {"r²SCAN": 0.8, "HSE06": 0.6, "DD-PBE0": 0.5, "HISS": 0.3, "HSE06, relaxed": 0.6}, "range_in_decades": 0.4, "H's_rate_over_D's": 3.9}, "250 °C": {"prefactor_THz": 120.0, "log10_of_the_rate_per_second": {"r²SCAN": 4.2, "HSE06": 4.1, "DD-PBE0": 4.1, "HISS": 3.9, "HSE06, relaxed": 4.1}, "range_in_decades": 0.3, "H's_rate_over_D's": 2.6}, "400 °C": {"prefactor_THz": 71.0, "log10_of_the_rate_per_second": {"r²SCAN": 6.2, "HSE06": 6.1, "DD-PBE0": 6.1, "HISS": 6.0, "HSE06, relaxed": 6.1}, "range_in_decades": 0.2, "H's_rate_over_D's": 2.1}}}], "notes": ["It also shifts to and from a neighbouring place, over less than 0.2 eV and with too low a barrier back to count as a hop."]}, {"charge": "−1", "start": {"hydrogen_is": "H on metal", "hydrogen": [{"nearest_O_Å": 2.548, "its_metals": "In at 1.81 Å (6 O), In at 2.20 Å (5 O)", "Bader_charge_e": -0.46}]}, "search": "22 relaxations at neighbouring places, 14 NEBs and 21 saddles", "ionising": "It can give electrons to the conduction band, as it becomes a hydroxyl. In r²SCAN the lowest such way found has its top 0.76 eV over the start. That is only an upper bound, and has no rate, since the band lies well over its true edge at this k-point. That way is lower than any hop that was found at this charge, so in r²SCAN it would probably ionise first.", "hops": [{"hop": "H moves among the metals", "saddles_on_the_way": 2, "H_moves_Å": [2.17], "film's_change": {"furthest_move": "O by 2.05 Å", "move_over_0.5_Å": "4 O and 4 In", "bonds_broken": "6 In–O and 1 Ga–O", "bonds_made": "5 In–O and 1 Ga–O"}, "saddle": {"its_unstable_mode_moves_most": "H", "hydrogen": [{"nearest_O_Å": 2.134, "its_metals": "In at 1.87 Å (5 O), In at 2.26 Å (5 O), In at 2.44 Å (6 O)", "Bader_charge_e": -0.44}], "atoms_within_3.5_Å_of_the_moving_H_xyz": "H 0.00 0.00 0.00; In 0.62 0.72 -1.61; O 0.05 0.93 1.92; In -1.45 -1.73 -0.05; O -0.94 -0.98 -1.95; In -1.57 1.65 0.86; In 2.19 0.75 0.89; O 2.40 -0.41 -1.12; O -0.56 2.51 -0.87; O -0.75 -1.91 2.00; O 2.25 -1.57 1.29; O -2.80 -0.38 1.26; O 2.09 2.22 -0.75; O 0.22 -3.21 -0.65; O -2.97 1.33 -0.85; In 2.23 -2.48 -0.69", "imaginary_wavenumber_cm⁻¹": 83}, "end": {"hydrogen_is": "H on metal", "hydrogen": [{"nearest_O_Å": 2.402, "its_metals": "In at 1.74 Å (5 O), In at 2.21 Å (5 O)", "Bader_charge_e": -0.4}]}, "end_over_the_start_eV": {"r²SCAN": 0.72, "HSE06": 0.88, "DD-PBE0": 0.89, "HISS": 1.16, "HSE06, relaxed": 0.87}, "barrier_eV": {"r²SCAN": 1.15, "HSE06": 1.39, "DD-PBE0": 1.41, "HISS": 1.85, "HSE06, relaxed": 1.4}, "barrier's_range_across_methods": {"eV": 0.7, "percent_of_their_mean": 48}, "zero-point_change_eV": -0.12, "rates": {"100 °C": {"prefactor_THz": 150.0, "log10_of_the_rate_per_second": {"r²SCAN": -1.3, "HSE06": -4.5, "DD-PBE0": -4.9, "HISS": -10.8, "HSE06, relaxed": -4.7}, "range_in_decades": 9.4, "H's_rate_over_D's": 1.2}, "250 °C": {"prefactor_THz": 85.0, "log10_of_the_rate_per_second": {"r²SCAN": 2.9, "HSE06": 0.6, "DD-PBE0": 0.3, "HISS": -3.9, "HSE06, relaxed": 0.5}, "range_in_decades": 6.7, "H's_rate_over_D's": 1.1}, "400 °C": {"prefactor_THz": 66.0, "log10_of_the_rate_per_second": {"r²SCAN": 5.2, "HSE06": 3.4, "DD-PBE0": 3.3, "HISS": 0.0, "HSE06, relaxed": 3.3}, "range_in_decades": 5.2, "H's_rate_over_D's": 1.1}}}]}], "note_on_the_runs": "A run of rough relaxations has up to four, with the time of all and the steps of the longest.", "run_times": ["rough r²SCAN relaxations of a search, in our DFT code, 16 runs (181 atoms): 83 to 379 s each on 8 vCPUs (AMD EPYC).", "rough r²SCAN bands, with their saddles and descents, in our DFT code, 60 runs (181 atoms): 90 to 1,732 s each on 8 vCPUs (AMD EPYC, Intel Xeon).", "r²SCAN saddle search and single point, in our DFT code, 5 runs (181 atoms): 223 to 375 s each on 8 vCPUs (AMD EPYC, Intel Xeon).", "single points in HSE06, DD-PBE0, HISS, with the search for lower states, in our DFT code, 8 runs (181 atoms): 38 to 51 s each on one H200.", "HSE06 saddle search and single point, in our DFT code, 4 runs (181 atoms): 29 to 37 s each on one H200.", "r²SCAN relaxation and single point, in our DFT code, 4 runs (181 atoms): 175 to 257 s each on 8 vCPUs (AMD EPYC).", "HSE06 relaxation and single point, in our DFT code, 4 runs (181 atoms): 20 to 21 s each on one H200.", "the whole cell's rough r²SCAN force constants, by finite differences, in our DFT code, 6 runs (181 atoms): 194 to 207 s each on one H200."]}